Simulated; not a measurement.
{"formula": "KTlPbSe2", "space_group": "C2/m", "property": "band gap", "method": {"name": "HSE06, without phonons or spin–orbit coupling, but for the values that name the coupling", "program": "dft", "known_error": "In our tests on 56 compounds of Tl, Pb or Bi, HSE06 without spin–orbit coupling missed the measured gap by 0.5 eV on average, and was usually too wide."}, "notes": ["HSE06's band edges were sought on its k-mesh, at points where the ground state's bands lie at or near their edges, and where its own levels pointed to a narrower gap. So a place that symmetry doesn't fix is usually taken from those bands, and is only rough.", "The change that spin–orbit coupling makes to the gap is from HSE06 made self-consistent with it.", "In our tests on 16 gaps under 4 eV, HSE06 with the coupling was 0.2 eV narrower than measured on average, and it can be 1 eV narrower in an ionic crystal.", "Coordinates of k are in the reciprocal axes of the conventional cell."], "values": {"band_gap_eV": 1.31, "gap_type": "indirect", "valence_top_at": "near k = (0.06, 0.48, −0.43)", "conduction_bottom_at": "near k = (1.01, 0.36, −0.47)", "least_direct_gap_eV": 1.4, "least_direct_gap_at": "near k = (0, 0.5, 0.5)", "band_gap_with_spin_orbit_eV": 1.0, "least_direct_gap_with_spin_orbit_eV": 1.25}, "structure": {"cell": {"a": 16.142, "b": 5.348, "c": 8.829, "beta": 119.44}, "sites": [["K", "4i", 0.1228, 0, 0.298], ["Tl", "4i", 0.2534, 0, 0.7962], ["Pb", "4i", 0.4413, 0, 0.249], ["Se", "4i", 0.1196, 0, 0.9235], ["Se", "4i", 0.3581, 0, 0.4616]], "relaxed_in": "r²SCAN+rVV10", "starting_structure": "a calculated one from the Alexandria database"}, "ground_state": {"method": "r²SCAN+rVV10", "program": "dft", "energy_above_hull_meV_per_atom": 73, "band_gap_eV": 1.01, "band_gap_with_spin_orbit_eV": 0.81, "magnetic_order": "none"}, "notes_on_the_results": {"notes": ["At their nearest, the two edges' k-points lie 0.19 Å⁻¹ apart."]}, "run_times": {"this_property": ["HSE06 single point with band energies, 2 runs (10 atoms): 27 s (12 k-points, bands at 5 k-points) and 49 s (45 k-points, bands at 7 k-points) on 16 vCPUs (Intel Xeon).", "HSE06+SOC single point with band energies (10 atoms, 12 k-points, bands at 5 k-points): 96 s on 16 vCPUs (Intel Xeon).", "Together these used 46 vCPU-minutes."]}}